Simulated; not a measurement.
{"formula": "Cs3Dy2YTe6", "space_group": "C2/m", "property": "band gap", "method": {"name": "HSE06, without phonons or spin–orbit coupling, but for the values that name the coupling", "program": "our DFT code", "known_error": "In our tests on six semiconductors with 4f electrons in the core, HSE06's gap was narrower than the measured one, mostly an edge of absorption, by 0.35 eV on average and by up to 0.6."}, "notes": ["HSE06's band edges were sought on its k-mesh, at points where the ground state's bands lie at or near their edges, and where its own levels pointed to a narrower gap. So a place that symmetry doesn't fix is usually taken from those bands, and is only rough.", "Real 4f levels can lie within the gap, and absorb light below it.", "Coordinates of k are in the reciprocal axes of the conventional cell.", "The remaining notes are on the crystal's structure and ground state.", "Dy is calculated as trivalent, with its 4f electrons held in the core, so their moment and levels are left out. Its PAW file is pslibrary's, regenerated with an added f projector that was set by agreement with VASP.", "The ground state's values with spin–orbit coupling are our DFT code's without it, plus the changes that VASP finds in r²SCAN, since our DFT code can't add it with our PAW files that hold 4f electrons in the core."], "caution": "The crystal's structure or ground state is in some doubt; see the notes after the results.", "values": {"band_gap_eV": 1.9, "gap_type": "indirect", "valence_top_at": "Γ", "conduction_bottom_at": "zone-boundary point k = (0.5, 0.5, −0.5)", "least_direct_gap_eV": 2.55, "least_direct_gap_at": "near k = (0.51, 0.29, −0.46)", "band_gap_with_spin_orbit_eV": 1.6, "least_direct_gap_with_spin_orbit_eV": 2.42}, "structure": {"cell": {"a": 7.784, "b": 13.482, "c": 9.227, "beta": 106.33}, "sites": [["Cs", "2a", 0, 0, 0], ["Cs", "4g", 0, 0.3335, 0], ["Dy", "4h", 0, 0.1667, 0.5], ["Y", "2d", 0, 0.5, 0.5], ["Te", "4i", 0.2297, 0, 0.6913], ["Te", "8j", 0.2308, 0.333, 0.6914]], "relaxed_in": "r²SCAN+rVV10", "starting_structure": "a calculated one from the Alexandria database"}, "ground_state": {"method": "r²SCAN+rVV10", "program": "our DFT code", "energy_above_hull_meV_per_atom": 2, "band_gap_eV": 1.53, "band_gap_with_spin_orbit_eV": 1.23, "magnetic_order_without_4f_moments": "none"}, "notes_on_the_results": {"notes": ["The gap with spin–orbit coupling is HSE06's, less the 0.30 eV that the coupling takes from the gap in VASP's r²SCAN on this structure. That is only an estimate, and may be too wide, since VASP's band edges weren't searched for. The least direct gap with it is estimated in the same way. The coupling can't be added in our DFT code, since our PAW files with 4f electrons in the core are only scalar-relativistic.", "The remaining notes are on the crystal's structure and ground state.", "The ground state's band edges weren't searched for again with spin–orbit coupling, so its gap with that may be too wide."]}, "run_times": {"this_property": ["Our DFT code, HSE06 single point with band energies (12 atoms, 3×3×3 k-mesh, bands at 6 k-points): 4.3 min on 16 vCPUs (Intel Xeon)."]}}